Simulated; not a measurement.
{"material": "amorphous Ga₂O₃", "defect": "Mg in place of Ga", "method": "These results are calculated by density functional theory, in the hybrid HSE06 unless a key names another functional. The film is modelled by 6 periodic cells, with no surface, which were chosen from 8 for a low energy and a wide gap. First the learned potential PET-MAD-S 1.6 quenched them from the melt at about 50 K/ps, with springs to keep hot anions from pairing. r²SCAN then aged each by keeping whichever of over 100 local disturbances lowered it, and r²SCAN+rVV10 relaxed it to zero stress. Plain r²SCAN then relaxed its atoms once more. Each site is a random Ga atom of a cell. The film only relaxes about the defect, and isn't melted or annealed with it, so an impurity that was there during growth may be bonded otherwise. Our plane-wave PAW DFT code relaxed each charge at fixed volume and spin, first in r²SCAN (500 eV) from distorted starts and from the neighbouring charges' structures, and then in HSE06 (450 eV) from the best of those, at the k-point (¼, ¼, ¼), with Γ too for the band edges. Spin–orbit coupling and zero-point motion are left out. Charged cells have Kumagai and Oba's correction, and vertical levels that of Gake et al., both in our own code, with the film's dielectric constants from perturbation theory in r²SCAN, at Γ in one to three of its cells.", "known_error": "In our tests, mostly on vacancies, H and main-group guests in oxides and nitrides, a site's thermodynamic level in HSE06 moved by 0.05 eV in VASP at the same structures (root mean square), by 0.2 in a cell four times as large, and by 0.2 with 60% more starts, which moved a mean of six sites by 0.1. Most hardly moved, and a few by 1 eV or more. Those starts moved HSE06's vertical levels by 0.4 eV, and formation energies in both HSE06 and r²SCAN by 0.2, apart from two sites in Si₃N₄. Where we compared them, HSE06's gaps of such cells lay from about 1.5 eV under measured ones (SiO₂ and AlN) to about 1 over (Nb₂O₅), so whether a level near an edge is in a real film's gap isn't settled.", "check_against_measurements": "In HSE06, eleven vertical levels in amorphous oxides were 0.9 eV from measured absorption, photoemission and detrapping energies (root mean square), which misses our bar of 0.6, though an absorption also has the attraction that these leave out. The error in a change was 1.2 eV, against 2.1 for predicting none. HSE06's thermodynamic levels in two silicate glasses failed against redox potentials in melts: under 80% of pairs were in order, and changes were worse than predicting none. A melt compensates each charge and these cells don't, and the errors follow the defect's charge, by about 1 eV for each unit.", "definitions": "A level is the Fermi level at which two relaxed charges are equal in energy, whatever barrier lies between them. A vertical level keeps the atoms of its first charge, and has no attraction between electron and hole. Each method's edges are its own highest filled and lowest empty levels of the same cell with nothing added. They can be tail states, and they and the film's own traps can lie on the miscoordinated atoms that a fast quench leaves. U is the level at which a charge gains an electron less that at which it loses one. It is given only at sites where every carrier is on or beside the defect, and the spin on the Mg changes in both steps with no bond between anions made or broken, so its mean needn't be the difference of the mean levels. A carrier counts as spread if under about half of it lies in a sphere of 15 atoms' volume. So small a cell can't hold a shallow, hydrogen-like state. A state with no unpaired electron is spin-restricted. Each method has its own state of each charge, which is the lowest that it found, except that one with a spread carrier has to be 0.7 eV lower to count, and one with a carrier trapped elsewhere 0.5 eV. Charges that weren't tried can be lower, as the film itself can trap further carriers. A bond is any contact within 0.45 Å of the covalent radii's sum that no third atom bridges at over 80°. Formation energies have the Fermi level at the method's own valence edge, and exchange atoms with hcp Mg and α-Ga. They leave out what the glass itself gained, where undoing the defect shows a gain. If the Mg held all the change, its formal valence would be the charge plus 3. An atom's spin or share is that in its Voronoi cell.", "charges_tried": ["0", "−1"], "site": "2 of 6", "place_angstrom": [0.92, 3.1, 2.36], "bonds_of_the_Ga_that_was_there_in_r2scan": "O at 1.81, O at 1.85, O at 1.85, O at 1.95, O at 2.25 Å", "the_host_cells_atoms_by_number_of_bonds_in_r2scan": {"Ga": {"4": 19, "5": 19, "6": 4}, "O": {"2": 2, "3": 53, "4": 8}}, "structure_before_relaxing_made_from_the_r2scan_host": {"lattice_angstrom": [[10.772, 0.074, 0.26], [0.074, 10.744, 0.221], [0.26, 0.223, 10.659]], "positions_angstrom": {"Ga1": [8.66, 9.15, 8.93], "Ga2": [5.09, 0.14, 0.2], "Ga3": [2.61, 4.61, 4.23], "Ga4": [6.27, 3.37, 10.54], "Ga5": [1.39, 2.46, 10.1], "Ga6": [2.58, 6.67, 6.36], "Ga7": [7.23, 2.0, 4.93], "Ga8": [5.84, 1.56, 8.2], "Ga9": [10.03, 5.46, 1.34], "Ga10": [8.7, 2.37, 1.81], "Ga11": [4.63, 1.23, 5.63], "Ga12": [4.9, 5.85, 9.79], "Ga13": [5.24, 5.26, 2.27], "Ga14": [0.95, 8.96, 5.02], "Ga15": [7.4, 4.46, 7.57], "Ga16": [3.65, 9.39, 5.98], "Ga17": [5.76, 6.94, 7.0], "Ga18": [5.61, 9.08, 8.8], "Ga19": [10.11, 10.98, 7.26], "Ga20": [9.74, 5.95, 9.29], "Ga21": [10.93, 10.79, 10.36], "Ga22": [0.41, 8.39, 1.91], "Ga23": [4.31, 2.28, 2.69], "Ga24": [1.49, 1.57, 4.85], "Ga25": [3.27, 7.55, 3.47], "Ga26": [2.95, 7.79, 0.25], "Ga27": [2.09, 5.26, 9.38], "Ga28": [6.81, 7.63, 3.38], "Ga29": [5.12, 10.07, 3.13], "Ga30": [4.14, 4.08, 7.22], "Ga31": [7.16, 9.95, 5.97], "Ga32": [2.99, 10.2, 9.19], "Ga33": [10.86, 6.23, 4.3], "Ga34": [8.72, 1.88, 9.46], "Ga35": [8.7, 7.21, 5.88], "Ga36": [10.79, 3.38, 7.6], "Ga37": [7.86, 4.56, 4.27], "Ga38": [0.92, 8.17, 8.23], "Ga39": [8.25, 9.91, 1.34], "Ga40": [9.87, 0.3, 3.76], "Ga41": [7.17, 7.0, 0.48], "O42": [4.91, 7.31, 8.68], "O43": [9.12, 5.75, 4.71], "O44": [6.49, 4.9, 9.56], "O45": [9.9, 7.72, 8.8], "O46": [0.0, 9.32, 3.41], "O47": [5.4, 2.18, 4.23], "O48": [10.19, 9.26, 0.9], "O49": [7.25, 8.33, 9.73], "O50": [1.88, 8.6, 6.65], "O51": [7.67, 6.41, 7.15], "O52": [7.63, 8.35, 4.84], "O53": [10.49, 6.78, 2.52], "O54": [9.76, 1.83, 7.86], "O55": [1.87, 6.68, 4.57], "O56": [4.22, 7.48, 5.95], "O57": [7.63, 2.39, 0.34], "O58": [6.4, 0.94, 6.41], "O59": [3.78, 5.7, 3.22], "O60": [2.92, 0.62, 5.48], "O61": [0.81, 2.96, 5.79], "O62": [2.79, 2.83, 3.59], "O63": [4.08, 10.0, 7.77], "O64": [4.41, 2.29, 7.21], "O65": [3.24, 6.23, 10.67], "O66": [2.99, 4.82, 6.01], "O67": [8.68, 9.83, 7.24], "O68": [0.93, 4.59, 3.46], "O69": [6.25, 10.74, 9.34], "O70": [5.49, 6.38, 0.83], "O71": [2.75, 9.14, 4.31], "O72": [7.65, 3.6, 5.84], "O73": [6.44, 10.37, 1.71], "O74": [6.34, 8.75, 7.12], "O75": [7.81, 8.09, 1.88], "O76": [0.24, 10.02, 8.37], "O77": [5.3, 10.18, 4.97], "O78": [8.8, 10.69, 10.13], "O79": [8.27, 0.46, 4.75], "O80": [1.9, 0.68, 9.81], "O81": [10.39, 1.86, 10.51], "O82": [0.31, 10.75, 5.48], "O83": [5.05, 8.21, 3.03], "O84": [5.1, 2.04, 10.06], "O85": [1.62, 6.39, 7.92], "O86": [5.66, 5.04, 6.9], "O87": [9.98, 3.72, 1.88], "O88": [4.32, 9.54, 10.5], "O89": [10.46, 7.62, 5.7], "O90": [0.43, 1.56, 3.26], "O91": [6.69, 5.75, 3.37], "O92": [9.4, 4.57, 8.15], "O93": [3.77, 4.57, 8.93], "O94": [4.09, 0.6, 1.95], "O95": [7.28, 2.7, 8.48], "O96": [0.46, 5.71, 10.17], "O97": [2.0, 8.68, 9.66], "O98": [8.96, 0.56, 2.13], "O99": [8.76, 5.98, 10.94], "O100": [7.85, 2.97, 3.35], "O101": [5.19, 3.55, 1.62], "O102": [2.24, 8.05, 1.91], "O103": [1.3, 3.58, 8.66], "O104": [1.89, 3.05, 0.83], "Mg105": [0.92, 3.1, 2.36]}}, "gap_in_hse06_ev": 3.72, "gap_in_r2scan_ev": 2.51, "levels": [{"charges": "0/−1", "above_valence_edge_in_hse06_ev": 1.15, "below_conduction_edge_in_hse06_ev": 2.57, "above_valence_edge_in_r2scan_ev": 0.32, "notes_on_hse06": ["Here the spin changes on the atoms beside the Mg, and hardly on the Mg itself."]}], "vertical_levels": [{"from_charge": "0", "to_charge": "−1", "above_valence_edge_in_hse06_ev": 2.7, "below_conduction_edge_in_hse06_ev": 1.02}], "states_in_hse06": [{"charge": "0", "unpaired_electrons": 1, "carriers": "on or beside the defect", "lowest_of_the_charges_tried_at_fermi_levels": "below 1.15 eV", "formation_energy_in_r2scan_ev": 0.53, "bonds_of_the_added_Mg": "O at 1.90, O at 1.92, O at 2.00, O at 2.01, O at 2.10 Å", "atoms_with_most_spin": [{"atom": "O104", "spin": 0.88, "from_the_added_atom_angstrom": 2.0, "bonds": "Ga at 1.85, Mg at 2.01 Å"}, {"atom": "O87", "spin": 0.1, "from_the_added_atom_angstrom": 2.0, "bonds": "Ga at 1.82, Ga at 1.86, Mg at 2.00 Å"}], "other_minima": [{"uncorrected_energy_over_this_in_hse06_ev": -0.05, "unpaired_electrons": 1, "carriers": "some trapped elsewhere in the film"}], "unpaired_electrons_tried_in_either_method": [1], "starts": {"HSE06": 4, "r²SCAN": 9}, "largest_force_ev_per_angstrom": 0.035, "relaxed_positions_of_atoms_that_moved_over_0.15_angstrom": {"Ga5": [1.31, 2.42, 9.92], "Ga24": [1.43, 1.41, 4.88], "O55": [1.83, 6.87, 4.56], "O68": [0.89, 4.6, 3.66], "O87": [10.11, 3.65, 1.76], "O90": [0.47, 1.39, 3.28], "O104": [1.7, 3.22, 0.66], "Mg105": [0.98, 3.05, 2.52]}}, {"charge": "−1", "unpaired_electrons": 0, "lowest_of_the_charges_tried_at_fermi_levels": "above 1.15 eV", "formation_energy_in_r2scan_ev": 0.85, "correction_included_in_hse06_ev": 0.21, "bonds_of_the_added_Mg": "O at 1.96, O at 1.97, O at 1.99, O at 2.01, O at 2.19 Å", "unpaired_electrons_tried_in_either_method": [0], "starts": {"HSE06": 1, "r²SCAN": 7}, "largest_force_ev_per_angstrom": 0.025, "relaxed_positions_of_atoms_that_moved_over_0.15_angstrom": {"Ga27": [2.12, 5.06, 9.64], "O104": [1.81, 3.39, 0.46]}}]}